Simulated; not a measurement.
{"formula": "CsTl3Br8", "space_group": "P-3m1", "property": "effective masses", "method": {"name": "r²SCAN+rVV10 without spin–orbit coupling or phonons, as the bare bands' conductivity masses, averaged over each edge's carriers at 300 K", "program": "The DFT code and BoltzTraP2 26.3.1", "known_error": "We have no test on bands as narrow as its holes', whose masses depend strongly on the functional, and whose real carriers often hop as small polarons, while in our tests the electrons' masses of 12 semiconductors were 8% off HSE06's."}, "notes": ["A carrier's mass is the harmonic mean over directions.", "The distance to the next band is the least at one k-point, among the states within 0.1 eV of the edge.", "Spin–orbit coupling on its heavy atoms can change the masses markedly.", "The remaining notes are on the crystal's structure and ground state.", "The gap of a halide in r²SCAN+rVV10 is typically 25 to 35% too narrow, by our tests."], "structure": {"cell": {"a": 7.957, "c": 10.608}, "sites": [["Cs", "1a", 0, 0, 0], ["Tl", "1b", 0, 0, 0.5], ["Tl", "2d", "1/3", "2/3", 0.1851], ["Br", "2d", "1/3", "2/3", 0.9433], ["Br", "6i", 0.1582, 0.8418, 0.2757]], "relaxed_in": "r²SCAN+rVV10", "starting_structure": "a calculated one from the Alexandria database"}, "values": {"electron_mass_mₑ": 0.41, "electron_masses_by_direction_mₑ": {"in the ab plane": 0.29, "along c": 2.6}, "electron_density_of_states_mass_mₑ": 0.54, "effective_density_of_conduction_states_at_300_K_per_cm3": 1e+19, "conduction_bottom_at": "A", "distance_to_the_next_conduction_band_eV": 0.92, "hole_mass_mₑ": 7.5, "hole_masses_by_direction_mₑ": {"in the ab plane": 7.2, "along c": 8.0}, "hole_density_of_states_mass_mₑ": 9.0, "effective_density_of_valence_states_at_300_K_per_cm3": 6.8e+20, "valence_top_at": "K", "distance_to_the_next_valence_band_eV": 0.07}, "ground_state": {"method": "r²SCAN+rVV10", "program": "dft", "energy_above_hull_meV_per_atom": 91, "magnetic_order": "none"}, "run_times": {"this_property": ["r²SCAN+rVV10 single point with band energies, 6 runs (12 atoms, 18 k-points): from 6 s (bands at 19 k-points) to 28 s (bands at 320 k-points) on 16 vCPUs (Intel Xeon), summing to 81 s.", "BoltzTraP2, band interpolation and Boltzmann transport (12 atoms, 10 bands, 201 irreducible k-points): 8 s on 4 vCPUs (AMD EPYC).", "Together these used 22 vCPU-minutes."]}}